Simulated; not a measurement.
{"formula": "Sr2TiO(PO4)2", "space_group": "Cc", "property": "point defect", "of": {"defect": "Sr vacancy", "site": ["Sr", "4a", -0.0018, 0.0444, -0.0021]}, "method": {"name": "HSE06 supercell at one k-point, with the atoms held where r²SCAN left them after a search in PBEsol, and corrected for its size", "program": "VASP 6.6.1, with our DFT code for the band gap and the permittivities, and pydefect 0.10.1 for the correction", "known_error": "This sort of defect wasn't checked systematically, but donors' levels deeper than 0.1 eV were 0.3 eV from measured ones on average, and anion vacancies' 0.5 eV; it binds localised holes less deeply than our study in r²SCAN, by up to 2 eV in the widest gaps."}, "notes": ["Only the nearest neighbours are listed, so longer bonds may be left out.", "In such a compound of Ti, HSE06's gap may be too wide as well as too narrow, and the levels' depths err with it.", "The remaining notes are on the crystal's structure and ground state.", "In a wide-gap oxide of Ti, V, Nb, Ta, Mo or W, the gap in r²SCAN is typically 0 to 15% below the measured edge of absorption, by our tests."], "caution": "Some of these results are doubtful; see the notes after them.", "values": {"host_band_gap_eV": 4.54, "stable_charges": null, "transition_levels": [{"charges": "+4/+1", "above_valence_band_eV": null, "below_conduction_band_eV": null}, {"charges": "+1/0", "above_valence_band_eV": 1.39, "below_conduction_band_eV": 3.15}, {"charges": "0/-2", "above_valence_band_eV": 1.41, "below_conduction_band_eV": 3.13}]}, "structure": {"cell": {"a": 7.376, "b": 15.866, "c": 6.767, "beta": 120.54}, "sites": [["Sr", "4a", -0.0018, 0.0444, -0.0021], ["Sr", "4a", 0, 0.3758, 0.5], ["Ti", "4a", 0.2342, 0.2474, 0.2357], ["P", "4a", -0.0007, 0.1626, 0.5003], ["P", "4a", -0.0006, 0.4236, 0.0001], ["O", "4a", 0.0017, 0.2075, 0.0037], ["O", "4a", 0.11, 0.1068, 0.7135], ["O", "4a", 0.1219, 0.3643, 0.214], ["O", "4a", 0.1563, 0.2224, 0.4769], ["O", "4a", 0.1628, 0.4769, 0.9858], ["O", "4a", 0.3371, 0.0233, 0.5168], ["O", "4a", 0.3433, 0.2771, 0.0221], ["O", "4a", 0.3774, 0.1349, 0.2853], ["O", "4a", 0.3889, 0.3935, 0.7876]], "relaxed_in": "r²SCAN", "starting_structure": "a calculated one from the Materials Project"}, "ground_state": {"method": "r²SCAN", "program": "our DFT code", "energy_above_hull_meV_per_atom": 0, "magnetic_order": "none"}, "notes_on_the_results": {"notes": ["Charges from +4 to −2 were calculated, in a supercell of 84 atoms whose images lie 9.8 Å apart. There, at one mean-value k-point, away from Γ, VASP relaxed 74 defect structures with PBEsol, and then, with r²SCAN, the best at each charge that the defect held. A relaxation stops, often at its first step in the second functional, once it is predicted to gain under 4 meV more in the first or 8 meV in the second, and that gain is counted. One that runs out of steps may have up to 50 meV left. The size correction (after Kumagai and Oba) uses a static permittivity of 12 to 22 by axis. Of two sites it is on the one that is lowest at a charge of −2, by 0.22 eV in PBEsol. Its other charges were started only there, and on another site its levels may differ.", "VASP then ran HSE06 on five of the defect's structures and on the perfect cell, with the atoms held. Those are the states that were stable in r²SCAN or might become so, and the hybrid hasn't tested any other charge. The valence-band top is the perfect cell's highest level, moved by r²SCAN's step from its k-point to the true top, and the gap of 4.5 eV is HSE06's by our DFT code.", "As the Fermi level rises through the gap, the defect's charge seems to go from +4 to +1, then 0, then −2. (+4/+1) isn't settled: at a charge of +3, its electron might trap itself in so polar a crystal, and no distortion that would trap it was calculated. The charge of +1 may not be stable at all, since the state at a charge of +2 may lie lower. (+1/0) lies 1.39 eV above the valence-band top and 3.15 eV below the conduction-band bottom. (0/−2) lies 1.41 eV above the valence-band top and 3.13 eV below the conduction-band bottom. It takes more than one electron at once (negative U), and there the charge −1 lies 0.58 eV higher.", "Counting from the valence-band top, the study from r²SCAN's energies, in the same gap, has (+4/+1) unsettled at 0.48 eV; (+1/−1) at 1.25 eV; (−1/−2) at 1.52 eV. That study's energy at a charge of −1 isn't plain r²SCAN's, whose self-interaction tends to spread a carrier. The trapped hole's energy is taken from its orbital, as calculated in the same structure without that carrier.", "At a charge of −2, its 11 nearest O (at first 2.59 to 3.13 Å away) move about 0.1 Å outwards. At a charge of 0, its 11 nearest O (at first 2.59 to 3.13 Å away) move by up to 0.2 Å outwards and 0.1 Å inwards, and two O have formed a bond of 1.48 Å. At a charge of +1, with one unpaired electron and 65% of the atoms' spin on one O, one O atom nearby moves 1.0 Å, and then has 1 O at 1.36 Å, while one other O atom moves 0.6 Å. At a charge of +4, one O atom nearby moves 2.9 Å, into the empty site, and then has 1 O at 1.18 Å, while one other O atom moves 1.9 Å towards the site.", "At a charge of +4, HSE06 leaves a force of 2.2 eV/Å, net of any in the perfect cell, on an atom, so that state might gain up to some tenths of an eV by relaxing. With self-interaction taken out, the study in r²SCAN traps a hole 1.52 eV from the valence-band top, at a charge of −1. Methods can differ by half an eV or more on such a carrier, even on one structure.", "At a charge of +4 and +2 at least one starting structure didn't settle, or rearranged the whole cell, and is left out. At a charge of 0 or above, the vacancy's holes can bond the anions around it in many ways. So further starting structures brought those anions together, or moved one towards the empty site. The most promising new structures, if any, were also relaxed in r²SCAN, and count where it finds them clearly lower. A still lower one isn't ruled out.", "These further numbers aren't settled. By HSE06's own states, at +4, +1, 0, −1 and −2, (+4/+1) lies 0.02 eV above the valence-band top.", "The study in r²SCAN has these doubts, which the hybrid hasn't tested. With the Fermi level at the valence-band top, Ti on Sr's site and a distant vacancy of Ti together cost 0.7 eV less, so there this vacancy may turn into such a pair."]}, "run_times": {"this_property": ["Our DFT code, r²SCAN single point (28 atoms, 36 k-points): 34 s on 4 vCPUs (Intel Xeon).", "Our DFT code, r²SCAN single point (28 atoms, 120 k-points): 10 s on 16 vCPUs (AMD EPYC).", "Our DFT code, HSE06 single point with band energies (28 atoms, 20 k-points, bands at 1 k-point): 56 s on 16 vCPUs (AMD EPYC).", "Our DFT code, r²SCAN single point with band energies (28 atoms, 60 k-points, bands at 4 k-points): 17 s on 16 vCPUs (Intel Xeon).", "Our DFT code, r²SCAN DFPT Γ-point phonons, permittivity and Born charges with their ground state (28 atoms, 36 k-points, further k-points of its own for the field's response): 4.5 min on 16 vCPUs (Intel Xeon).", "pydefect, finite-size charge corrections, 57 runs: 2 to 7 s each on 4 vCPUs, summing to 2.5 min.", "Its runs, timed or not, include those on the perfect crystal, and the semilocal search for the defect's structures."]}}